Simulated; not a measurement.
{"formula": "Nd2As4O9", "space_group": "P-1", "property": "phonon spectrum", "method": {"name": "harmonic phonons by finite displacements in r²SCAN", "program": "Our DFT code for the forces and phonopy 4.13 for the interpolation, with our own scripts for the force constants and sums", "known_error": "In our tests of r²SCAN on insulators without moments, the highest optical frequency at Γ, without any longitudinal shift, was typically 1.3% from the measured one (91 crystals) and the entropy at 298 K 1.2% (62), with nine in ten within about 6 and 4%, but one soft polar mode was 30% too low."}, "notes": ["The force constants are from frozen waves at 8 distinct wavevectors, on a superlattice that is at least 13 Å across.", "The LO–TO splitting is from Born charges and ε∞ found by perturbation theory in our DFT code with r²SCAN.", "The optical frequencies at Γ are without the shift of the longitudinal modes.", "The sums over the modes are given whether or not the crystal survives to each temperature, and leave out anharmonicity and thermal expansion.", "The sums also lack the part of the 4f electrons that are held in the core.", "An instability between the calculated wavevectors could be missed, as could a weak one to a uniform strain.", "The Debye temperature is that of a Debye spectrum with the same mean frequency, and can lie far from the usual one, which rests on the sound waves.", "The dispersion's lines are in the reciprocal axes of the conventional cell, and run from Γ up to the wave that doubles the primitive cell. A point with * is interpolated, which is least sure for the lowest branches, and can make a real mode imaginary. At ζ = 0 the longitudinal modes have their shift for that direction.", "Wavevectors q are in the reciprocal axes of the conventional cell.", "Our tests of these vibrations against measurement had no crystal with a partly filled 4f shell in the core.", "The remaining notes are on the crystal's structure and ground state.", "Nd is calculated as trivalent, with its 4f electrons held in the core, so their moment and levels are left out. Its PAW file is pslibrary's, regenerated with an added f projector that was set by agreement with VASP.", "The gap in r²SCAN is usually too narrow, but the 4f levels that are left out, above all Pr's and Tb's, can really lie inside a wide gap, and make the real one narrower still."], "values": {"has_imaginary_modes": false, "highest_frequency_cm-1": 845, "optical_frequencies_at_gamma_cm-1": [22, 47, 67, 75, 79, 82, 87, 91, 96, 99, 106, 113, 119, 123, 125, 128, 132, 139, 141, 143, 146, 151, 158, 158, 165, 170, 182, 184, 186, 191, 201, 202, 205, 211, 213, 219, 231, 241, 247, 250, 259, 262, 264, 275, 280, 292, 306, 317, 318, 332, 333, 344, 360, 361, 373, 376, 397, 398, 400, 428, 438, 440, 449, 470, 474, 503, 508, 513, 528, 577, 577, 580, 615, 624, 629, 651, 661, 669, 690, 771, 782, 788, 798, 801, 807, 808, 836], "highest_longitudinal_frequency_at_gamma_cm-1": 845, "frequencies_at_zone_boundary_cm-1": {"q = (0, 0, 1/2)": [19, 24, 27, 40, 48, 64, 71, 76, 82, 87, 92, 96, 102, 109, 117, 121, 123, 126, 128, 131, 140, 141, 143, 148, 149, 157, 161, 164, 172, 181, 185, 185, 188, 197, 201, 207, 214, 219, 219, 235, 244, 245, 251, 255, 259, 271, 276, 280, 302, 304, 312, 318, 335, 338, 339, 356, 367, 373, 376, 398, 399, 403, 428, 439, 442, 445, 470, 492, 504, 508, 526, 527, 577, 577, 581, 617, 638, 642, 664, 666, 672, 720, 771, 790, 791, 792, 801, 808, 828, 838], "q = (0, 1/2, 1/2)": [29, 30, 40, 57, 58, 68, 68, 77, 80, 86, 94, 97, 104, 112, 114, 118, 118, 123, 129, 130, 132, 136, 154, 156, 157, 157, 163, 165, 171, 175, 182, 182, 195, 197, 200, 202, 206, 212, 219, 236, 238, 239, 247, 255, 262, 266, 280, 285, 296, 298, 324, 328, 337, 340, 348, 350, 361, 385, 392, 399, 404, 412, 433, 442, 442, 449, 474, 486, 503, 509, 519, 528, 575, 579, 582, 613, 640, 640, 661, 674, 690, 702, 766, 788, 790, 802, 803, 810, 814, 831], "q = (0, 1/2, 0)": [29, 32, 46, 53, 58, 58, 66, 70, 88, 88, 92, 96, 102, 111, 112, 116, 120, 127, 128, 129, 131, 136, 153, 153, 156, 156, 165, 167, 170, 173, 186, 187, 193, 196, 200, 203, 206, 212, 218, 233, 238, 244, 246, 258, 268, 272, 279, 279, 298, 301, 321, 325, 332, 345, 346, 346, 365, 387, 397, 398, 404, 410, 438, 442, 445, 451, 476, 478, 504, 508, 517, 530, 578, 580, 580, 622, 626, 655, 662, 666, 689, 693, 764, 787, 796, 797, 805, 805, 818, 831], "q = (1/2, 0, 1/2)": [35, 39, 50, 57, 59, 66, 81, 84, 89, 89, 96, 98, 100, 111, 120, 120, 124, 126, 131, 135, 137, 141, 142, 146, 151, 152, 158, 168, 169, 176, 186, 187, 192, 198, 202, 204, 208, 218, 222, 236, 239, 245, 254, 262, 263, 268, 278, 283, 295, 302, 318, 321, 330, 342, 352, 359, 364, 374, 380, 394, 395, 406, 427, 433, 441, 455, 471, 472, 506, 510, 523, 538, 562, 573, 581, 614, 635, 645, 660, 668, 682, 703, 770, 785, 787, 795, 818, 818, 831, 833], "q = (1/2, 0, 0)": [37, 43, 49, 57, 58, 66, 78, 86, 88, 91, 94, 98, 100, 110, 112, 119, 120, 128, 134, 136, 136, 141, 142, 147, 151, 154, 155, 168, 172, 174, 182, 190, 192, 197, 205, 205, 210, 211, 226, 237, 244, 250, 252, 256, 264, 269, 277, 287, 295, 307, 318, 318, 334, 340, 353, 357, 370, 374, 377, 392, 396, 404, 427, 432, 449, 453, 464, 473, 507, 511, 520, 539, 562, 578, 581, 623, 632, 644, 645, 652, 688, 719, 764, 781, 791, 795, 817, 818, 828, 841], "q = (1/2, 1/2, 0)": [39, 44, 52, 53, 67, 72, 75, 81, 85, 95, 99, 108, 110, 114, 115, 121, 123, 124, 125, 133, 134, 135, 141, 149, 161, 165, 168, 170, 173, 174, 178, 184, 187, 190, 197, 205, 207, 211, 215, 239, 242, 242, 244, 249, 265, 272, 277, 281, 294, 299, 321, 331, 335, 339, 355, 360, 361, 385, 389, 398, 403, 406, 432, 440, 445, 453, 469, 470, 500, 501, 519, 539, 561, 574, 580, 624, 632, 639, 652, 666, 709, 712, 760, 786, 794, 794, 813, 819, 824, 826], "q = (1/2, 1/2, 1/2)": [43, 44, 48, 59, 62, 74, 78, 79, 87, 94, 100, 102, 109, 114, 115, 120, 121, 126, 131, 131, 135, 136, 146, 150, 158, 158, 163, 173, 173, 175, 179, 185, 186, 189, 197, 201, 208, 210, 216, 232, 241, 243, 249, 256, 261, 275, 276, 283, 292, 295, 320, 331, 331, 342, 352, 352, 365, 387, 397, 398, 400, 404, 433, 436, 446, 454, 468, 477, 499, 500, 520, 538, 561, 574, 580, 621, 630, 663, 665, 670, 691, 695, 765, 784, 793, 801, 812, 820, 821, 826]}, "dispersion_cm-1": {"(ζ, 0, 0)": {"ζ = 0": [0, 0, 0, 22, 47, 67, 77, 79, 83, 87, 91, 97, 99, 106, 113, 119, 123, 125, 128, 132, 139, 141, 143, 146, 151, 158, 159, 168, 171, 184, 186, 187, 195, 201, 205, 208, 213, 213, 219, 231, 241, 249, 250, 259, 262, 264, 275, 288, 300, 306, 318, 320, 332, 335, 345, 360, 373, 373, 380, 397, 398, 400, 428, 438, 441, 449, 470, 476, 508, 512, 528, 535, 577, 579, 580, 615, 625, 629, 653, 661, 669, 728, 771, 782, 794, 798, 803, 807, 836, 843], "ζ = 1/4*": [25, 28, 33, 50, 58, 66, 71, 84, 87, 89, 92, 98, 99, 107, 113, 119, 121, 125, 129, 133, 138, 141, 144, 145, 152, 154, 158, 170, 171, 180, 182, 191, 195, 199, 203, 208, 210, 213, 222, 238, 239, 246, 254, 259, 264, 267, 273, 288, 300, 306, 317, 320, 332, 339, 347, 359, 373, 375, 376, 393, 399, 403, 428, 434, 446, 451, 467, 474, 505, 516, 523, 535, 570, 579, 581, 621, 626, 634, 645, 663, 679, 724, 767, 782, 792, 796, 806, 815, 834, 843], "ζ = 1/2": [37, 43, 49, 57, 58, 66, 78, 86, 88, 91, 94, 98, 100, 110, 112, 119, 120, 128, 134, 136, 136, 141, 142, 147, 151, 154, 155, 168, 172, 174, 182, 190, 192, 197, 205, 205, 210, 211, 226, 237, 244, 250, 252, 256, 264, 269, 277, 287, 295, 307, 318, 318, 334, 340, 353, 357, 370, 374, 377, 392, 396, 404, 427, 432, 449, 453, 464, 473, 507, 511, 520, 539, 562, 578, 581, 623, 632, 644, 645, 652, 688, 719, 764, 781, 791, 795, 817, 818, 828, 841]}, "(0, ζ, 0)": {"ζ = 0": [0, 0, 0, 23, 47, 67, 77, 79, 82, 87, 91, 97, 99, 106, 113, 119, 124, 125, 129, 132, 139, 141, 143, 151, 153, 158, 159, 165, 171, 183, 184, 186, 191, 201, 203, 205, 212, 213, 219, 231, 241, 250, 256, 259, 262, 265, 275, 280, 295, 306, 318, 318, 332, 338, 354, 360, 369, 373, 397, 397, 400, 410, 435, 438, 449, 455, 470, 483, 506, 508, 517, 528, 577, 580, 582, 618, 629, 651, 661, 669, 689, 692, 771, 787, 789, 798, 801, 807, 817, 836], "ζ = 1/4*": [19, 25, 33, 41, 49, 67, 70, 75, 83, 89, 90, 95, 100, 113, 113, 118, 121, 123, 127, 134, 135, 138, 148, 149, 155, 159, 162, 166, 169, 179, 187, 191, 192, 194, 200, 205, 208, 213, 219, 232, 238, 249, 250, 259, 267, 268, 277, 281, 295, 304, 320, 322, 333, 337, 349, 355, 367, 383, 396, 397, 402, 411, 435, 440, 449, 452, 472, 481, 505, 509, 517, 529, 577, 580, 582, 620, 628, 652, 663, 667, 689, 692, 767, 788, 791, 797, 804, 807, 817, 834], "ζ = 1/2": [29, 32, 46, 53, 58, 58, 66, 70, 88, 88, 92, 96, 102, 111, 112, 116, 120, 127, 128, 129, 131, 136, 153, 153, 156, 156, 165, 167, 170, 173, 186, 187, 193, 196, 200, 203, 206, 212, 218, 233, 238, 244, 246, 258, 268, 272, 279, 279, 298, 301, 321, 325, 332, 345, 346, 346, 365, 387, 397, 398, 404, 410, 438, 442, 445, 451, 476, 478, 504, 508, 517, 530, 578, 580, 580, 622, 626, 655, 662, 666, 689, 693, 764, 787, 796, 797, 805, 805, 818, 831]}, "(0, 0, ζ)": {"ζ = 0": [0, 0, 0, 28, 47, 67, 77, 79, 82, 87, 91, 97, 101, 106, 113, 119, 124, 125, 129, 132, 140, 141, 143, 146, 151, 159, 159, 165, 171, 183, 184, 186, 192, 201, 205, 205, 213, 218, 219, 231, 241, 250, 251, 259, 262, 266, 275, 282, 293, 306, 318, 318, 332, 333, 344, 360, 364, 373, 377, 397, 400, 402, 428, 438, 441, 449, 470, 492, 503, 508, 524, 528, 577, 577, 580, 621, 629, 649, 661, 669, 670, 717, 771, 785, 790, 798, 801, 807, 831, 836], "ζ = 1/4*": [12, 17, 25, 29, 47, 67, 72, 79, 83, 88, 92, 94, 101, 108, 115, 120, 124, 125, 129, 131, 140, 141, 143, 147, 150, 159, 160, 162, 172, 182, 184, 186, 192, 197, 203, 206, 213, 219, 220, 233, 241, 250, 252, 255, 261, 270, 272, 283, 297, 305, 315, 318, 333, 335, 342, 358, 366, 373, 377, 397, 400, 403, 428, 439, 440, 448, 470, 492, 504, 508, 525, 528, 577, 577, 581, 619, 633, 646, 662, 668, 671, 719, 771, 787, 790, 796, 801, 807, 830, 837], "ζ = 1/2": [19, 24, 27, 40, 48, 64, 71, 76, 82, 87, 92, 96, 102, 109, 117, 121, 123, 126, 128, 131, 140, 141, 143, 148, 149, 157, 161, 164, 172, 181, 185, 185, 188, 197, 201, 207, 214, 219, 219, 235, 244, 245, 251, 255, 259, 271, 276, 280, 302, 304, 312, 318, 335, 338, 339, 356, 367, 373, 376, 398, 399, 403, 428, 439, 442, 445, 470, 492, 504, 508, 526, 527, 577, 577, 581, 617, 638, 642, 664, 666, 672, 720, 771, 790, 791, 792, 801, 808, 828, 838]}}, "density_of_states": {"bin_width_cm-1": 50, "percent_of_modes": [4, 9, 13, 12, 9, 7, 6, 6, 6, 3, 4, 3, 3, 4, 1, 4, 4]}, "mean_frequency_cm-1": 333, "mean_frequency_by_element_cm-1": {"Nd": 137, "As": 234, "O": 420}, "debye_temperature_of_the_mean_frequency_K": 638, "widest_gap_cm-1": 30, "branch_groups": [{"branches": 62, "range_cm-1": [0, 413], "kinetic_energy_percent": {"O": 48, "As": 33, "Nd": 19}}, {"branches": 4, "range_cm-1": [427, 458], "kinetic_energy_percent": {"O": 79, "As": 20}}, {"branches": 6, "range_cm-1": [464, 539], "kinetic_energy_percent": {"O": 84, "As": 15}}, {"branches": 3, "range_cm-1": [561, 583], "kinetic_energy_percent": {"O": 91}}, {"branches": 7, "range_cm-1": [613, 736], "kinetic_energy_percent": {"O": 86, "As": 13}}, {"branches": 1, "range_cm-1": [760, 772], "kinetic_energy_percent": {"O": 87, "As": 13}}, {"branches": 7, "range_cm-1": [781, 845], "kinetic_energy_percent": {"O": 89, "As": 11}}], "zero_point_energy_meV_per_atom": 61.9, "vibrational_free_energy_meV_per_atom": {"50 K": 61, "100 K": 59, "200 K": 47, "298 K": 26, "600 K": -72, "1000 K": -259}, "vibrational_entropy_J_per_K_mol_atoms": {"50 K": 2.5, "100 K": 7.3, "200 K": 16.2, "298 K": 23.3, "600 K": 38.4, "1000 K": 50.6}, "isochoric_heat_capacity_J_per_K_mol_atoms": {"50 K": 4.4, "100 K": 9.7, "200 K": 16.1, "298 K": 19.5, "600 K": 23.2, "1000 K": 24.3}, "isochoric_specific_heat_at_298_K_J_per_g_K": 0.4, "mean_on_site_force_constant_N_per_m": {"Nd": 205, "As": 396, "O": 213}, "rms_displacement_along_one_axis_at_298_K_Å": {"Nd": 0.088, "As": 0.107, "O": 0.129}, "rms_displacement_along_one_axis_at_0_K_Å": {"Nd": 0.034, "As": 0.042, "O": 0.064}, "rms_displacement_by_axis_at_298_K_Å": {"Nd": {"a": 0.079, "b": 0.073, "c": 0.106}, "As": {"a": 0.126, "b": 0.097, "c": 0.097}, "O": {"a": 0.139, "b": 0.103, "c": 0.153}}}, "structure": {"cell": {"a": 6.911, "b": 7.686, "c": 9.709, "alpha": 96.06, "beta": 104.14, "gamma": 104.46}, "sites": [["Nd", "2i", 0.2198, 0.0321, 0.4054], ["Nd", "2i", 0.2485, 0.5574, 0.3809], ["As", "2i", 0.1774, 0.2767, 0.0644], ["As", "2i", 0.2515, 0.4208, 0.7123], ["As", "2i", 0.3077, 0.8482, 0.7049], ["As", "2i", 0.3179, 0.7394, 0.0827], ["O", "2i", 0.0034, 0.2761, 0.6709], ["O", "2i", 0.1013, 0.8157, 0.9932], ["O", "2i", 0.1281, 0.9554, 0.6274], ["O", "2i", 0.1388, 0.6032, 0.6423], ["O", "2i", 0.1794, 0.516, 0.1152], ["O", "2i", 0.2219, 0.2512, 0.2438], ["O", "2i", 0.3436, 0.3691, 0.5616], ["O", "2i", 0.3621, 0.8358, 0.2602], ["O", "2i", 0.409, 0.8336, 0.5532]], "relaxed_in": "r²SCAN", "starting_structure": "a calculated one from the Materials Project"}, "ground_state": {"method": "r²SCAN", "program": "our DFT code", "energy_above_hull_meV_per_atom": 1, "magnetic_order_without_4f_moments": "none"}, "notes_on_the_results": {"notes": ["The zone's boundary is listed only where a wave doubles the cell. The softest mode there has 47% of its kinetic energy on Nd, 34% on As and 19% on O."]}, "run_times": {"this_property": ["Our DFT code, r²SCAN single point, 415 runs: from 13 s (30 atoms, 32 k-points) to 2.1 min (60 atoms, 16 k-points) on 16 vCPUs, summing to 6.6 h.", "Our DFT code, r²SCAN DFPT permittivity and Born charges with their ground state (30 atoms, 24 k-points, 192-point k-mesh for the field's response in a reduced basis): 9.1 min on 16 vCPUs (AMD EPYC).", "phonopy, phonon spectrum and thermal properties from given force constants (30 atoms): 39 s on 4 vCPUs (Intel Xeon).", "phonopy, phonon density of states from given force constants (30 atoms): 11 s on 4 vCPUs (Intel Xeon).", "phonopy, phonon dispersion from given force constants (30 atoms): 2 s on 4 vCPUs (Intel Xeon).", "Together these used 108 vCPU-hours."]}}